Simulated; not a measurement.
{"formula": "Rb2PtI2Br4", "space_group": "I4/mmm", "property": "relaxed structure and formation energy", "method": {"name": "r²SCAN+rVV10", "program": "dft"}, "notes": ["A learned potential took the relaxation's first steps, and DFT finished it. No distortion of lower symmetry was looked for, except any that an order of spins or orbitals brings, so the crystal may be unstable against one.", "The values with spin–orbit coupling rest on a further run, with no atom moved. All the others leave it out.", "The hull is built from a list of measured and predicted phases of these elements, in the same method. Most of those were relaxed by a learned potential and then loosely by DFT, which in a few left the potential's cell as it was.", "In our tests the cohesive energies of 22 transition metals missed by 0.4 eV per atom on average, and a compound carries its elements' errors in proportion.", "The formation energy is relative to bcc Rb, fcc Pt, solid I₂ and solid Br₂.", "Our list of phases has no other structure of this formula, so none was compared.", "With spin–orbit coupling a gap in r²SCAN+rVV10 is usually too narrow, so it needn't be nearer the real one than the gap without."], "caution": "Some of these results are doubtful; see the notes after them.", "values": {"formation_energy_eV_per_atom": -1.086, "energy_above_hull_meV_per_atom": 9, "cohesive_energy_eV_per_atom": 2.93, "band_gap_eV": 0.75, "gap_is_direct": false, "least_direct_gap_eV": 0.85, "density_g_per_cm3": 5.15, "volume_Å3_per_atom": 33.67, "magnetic_order": "none", "formation_energy_with_spin_orbit_eV_per_atom": -1.079, "band_gap_with_spin_orbit_eV": 0.59, "least_direct_gap_with_spin_orbit_eV": 0.87, "dimensions_of_bonding": 3, "is_polar": false, "nearest_neighbours_Å": {"Pt–Br": 2.49, "Pt–I": 2.67, "Rb–Br": 3.76}, "neighbours": {"Rb": "8 Br at 3.76 Å and 4 I at 3.80 Å [RbBr₈I₄ cuboctahedron]", "Pt": "4 Br at 2.49 Å and 2 I at 2.67 Å [PtBr₄I₂ octahedron]", "I": "1 Pt at 2.67 Å and 4 Rb at 3.80 Å", "Br": "1 Pt at 2.49 Å and 4 Rb at 3.76 Å"}, "lowest_mixture_of_other_formulas": [{"formula": "Rb2PtBr6", "space_group": "Fm-3m", "share_of_atoms": 0.667, "formation_energy_eV_per_atom": -1.187, "structure_is_by_analogy": true}, {"formula": "Rb2PtI6", "space_group": "Fm-3m", "share_of_atoms": 0.333, "formation_energy_eV_per_atom": -0.908, "structure_is_from": "the Materials Project"}], "energy_above_that_mixture_meV_per_atom": 9}, "structure": {"cell": {"a": 7.596, "c": 10.505}, "sites": [["Rb", "4d", 0, 0.5, 0.25], ["Pt", "2a", 0, 0, 0], ["I", "4e", 0, 0, 0.2546], ["Br", "8h", 0.2317, 0.2317, 0]], "relaxed_in": "r²SCAN+rVV10", "before_relaxation": {"source": "a calculated one from the Alexandria database", "space_group": "I4/mmm", "cell": {"a": 7.886, "c": 10.784}, "sites": [["Rb", "4d", 0, 0.5, 0.25], ["Pt", "2a", 0, 0, 0], ["I", "4e", 0, 0, 0.2505], ["Br", "8h", 0.2254, 0.2254, 0]]}}, "notes_on_the_results": {"notes": ["No moments survive from a start with parallel spins.", "The band gap is indirect, from Γ to the zone-boundary point k = (0, 0, 1). The least direct gap lies at the zone-boundary point k = (0.5, 0.5, 0). Here k is in the reciprocal axes of the conventional cell.", "In our tests on compounds of Rh, Ir, Pd, Pt or Au with oxygen or a halogen, so narrow a gap in r²SCAN+rVV10 was typically 45 to 65% narrower than HSE06's, which may itself be too wide."], "on_the_method": {"known_error": "On compounds with a large volume per atom in our tests, it missed measured formation enthalpies by 0.06 eV per atom and volumes by 1.7% on average. Its competing phases and elements may have used any of our builds. Put on one zero, their energies agreed within 0.13 meV per atom in nine of ten, but about one magnetic run in fifty ended in another state."}}, "run_times": {"relaxation_and_ground_state": ["The learned potential PET-MAD, first guess at the structure, which DFT may not use (9 atoms): 14 s on 4 vCPUs (AMD EPYC).", "r²SCAN+rVV10 single point, 3 runs (9 atoms): from 11 s (75 k-points) to 23 s (5×5×5 k-mesh) on 4 vCPUs (Intel Xeon), summing to 49 s.", "r²SCAN+rVV10 relaxation (9 atoms, 3×3×3 k-mesh, 8 steps): 24 s on 4 vCPUs (Intel Xeon).", "r²SCAN+rVV10 single point with band energies (9 atoms, 75 k-points, bands at 60 k-points): 10 s on 16 vCPUs (Intel Xeon).", "r²SCAN+rVV10 single point with band energies, 2 runs (9 atoms, 75 k-points): 16 s (bands at 23 k-points) and 29 s (bands at 25 k-points) on 4 vCPUs (Intel Xeon).", "r²SCAN+rVV10+SOC single point with band energies, 2 runs (9 atoms, 75 k-points): 5 s (bands at 9 k-points) and 17 s (with a search for the band edges over many further k-points) on 16 vCPUs.", "Together these used 17 vCPU-minutes."]}}